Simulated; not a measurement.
{"formula": "Y2Si2O7", "space_group": "C2/m", "property": "refractive index and optical absorption", "method": {"name": "r²SCAN by independent particles, moved to HSE06's gap, without excitons, local fields, phonons or spin–orbit coupling", "program": "dft", "known_error": "In our tests on 54 crystals with direct gaps over 1.2 eV, it missed the refractive index measured below the gap by 3% on average, while Abbe numbers were about a quarter too high, and absorption near the edge was often only half the measured."}, "notes": ["The onsets share the error of HSE06's gap. In our tests on 19 crystals other than halides to which it gave over 6 eV, HSE06 missed the measured gap, mostly an edge of absorption, by 0.65 eV on average, and was usually too narrow.", "The remaining notes are on the crystal's structure and ground state.", "The gap in r²SCAN is typically 20 to 30% too narrow, by our tests."], "values": {"refractive_index_at_long_wavelengths": 1.71, "electronic_permittivity": 2.91, "refractive_index_at_589_nm": 1.72, "refractive_index_at_589_nm_by_polarisation": {"at 4° from c": 1.69, "along b": 1.73, "nearly perpendicular to the bc plane": 1.74}, "birefringence_at_long_wavelengths": 0.051, "birefringence_at_589_nm": 0.053, "abbe_number": 64, "onset_of_direct_absorption_at_1_per_μm_eV": 7.3, "onset_above_band_gap_eV": 0.7, "onset_of_direct_absorption_at_10_per_μm_eV": 7.67, "direct_absorption_at_589_nm_per_μm": 0, "efficiency_of_an_ideal_solar_cell_0.5_μm_thick_by_direct_absorption_percent": 0.0}, "measured": ["Measured on Y2Si2O7 (phase not stated): refractive index 1.744 (at 589 nm, greatest principal value).", "Measured on Y2Si2O7 (phase not stated): refractive index 1.738 (at 589 nm, middle principal value).", "Measured on Y2Si2O7 (phase not stated): refractive index 1.731 (at 589 nm, least principal value)."], "structure": {"cell": {"a": 6.884, "b": 8.992, "c": 4.733, "beta": 101.81}, "sites": [["Y", "4g", 0, 0.3066, 0], ["Si", "4i", 0.2178, 0, 0.4127], ["O", "2c", 0, 0, 0.5], ["O", "4i", 0.3798, 0, 0.7143], ["O", "8j", 0.2357, 0.1489, 0.2224]], "relaxed_in": "r²SCAN", "starting_structure": "a measured one from the Crystallography Open Database"}, "ground_state": {"method": "r²SCAN", "program": "dft", "energy_above_hull_meV_per_atom": 0, "magnetic_order": "none"}, "notes_on_the_results": {"notes": ["Every transition is moved up by 1.14 eV, which makes the least direct gap 6.60 eV, as in HSE06. That is also its band gap.", "The transition across r²SCAN's least direct gap, at Γ, is weak: its Kane energy 2|p|²/m is 0.38 eV, as a mean over polarisations. The first transition at that point whose mean Kane energy is 1 eV or more lies 1.03 eV higher.", "Direct absorption that is under 1 per μm, but can still matter in a thick piece, begins at the least direct gap of 6.60 eV.", "Some polarisation reaches 1 per μm at 6.76 eV, and at 7.54 eV all of them do, a spread of 0.79 eV.", "Up to 14 eV, the mean ε₂, smoothed, has a peak of 4.4 at 11.4 eV."]}, "run_times": {"this_property": ["HSE06 single point with band energies (11 atoms, 36 k-points, bands at 2 k-points): 27 s on 16 vCPUs (AMD EPYC).", "r²SCAN single point with independent-particle optics, 2 runs (11 atoms, 120 k-points): 6 s (1 k-point for the optics, 31 empty bands) and 83 s (43 empty bands) on 4 vCPUs (AMD EPYC).", "Together these used 13 vCPU-minutes."]}}